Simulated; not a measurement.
{"material": "amorphous SiO₂/largely crystalline HfO₂ with an oxide layer of Dy, at 10.9×10¹⁴ cations/cm²", "family": "thinner and thicker dipole layers between amorphous silica and largely crystalline hafnia", "design": {"dopant": "Dy", "codopant": null, "share": 50, "cations": 12}, "added_cations_1e14_per_cm2": {"Dy": 10.88}, "method": "Learned potentials made this structure. NEP89 quenched the two films, and PET-MAD relaxed them, and then, with every mass set to 25 u, melted the middle of the stack at 5000 K, held it at 3200 K for 4.5 ps, cooled it to 1400 K in 9 ps and then to 100 K, and relaxed it. r²SCAN in our DFT code at 500 eV (PAW, Γ point, dipole correction) then relaxed it for up to 12 steps, towards 0.12 eV/Å. Atoms tagged 0 stayed where the potentials put them, and those tagged 2 moved as one body. The undoped stacks' and crystalline oxides' values were calculated beforehand in our DFT code, with the same PAW files. A threshold shift is the vacuum step of a blank, which is the same stack with a layer of HfO₂, less this stack's. The learned potential is poor for open 4f shells, so it melted Y in place of Dy, and only the DFT relaxation tells the two apart. There Dy is trivalent, with its 4f electrons held in the core, so their levels are left out of the gap. The blank's layer has as many cations as this one. What HSE06 adds to the blank is taken from a blank with eight. No cell was tested for whether bonds still join the silica to the hafnia.", "check_against_measurements": "At this dose the method failed its check. With La, Al and Y, mean shifts from the blank were 0.37 V off, where predicting no shift gives 0.29, though the three came out in the measured order. From the stack with no layer, which wasn't the check's zero, they were 0.20 V off. The measured values were interpolated or scaled from other doses, and the other elements and quantities are unchecked at this one. Measured with Dy alone, in other stacks: about −0.25 V from a 1 nm cap, of which an unknown share reached the interface (Van Elshocht et al., Journal of Vacuum Science and Technology B 27, 209, 2009).", "limits": "There is no silicon channel, gate metal or fixed charge, and the layer was put at the interface by hand. The potentials have no explicit long-range electrostatics. PET-MAD's energies favour large dipoles more than r²SCAN's do, so it probably exaggerates differences between layers. The slab's free faces can set its gap. The melt's height is fixed by an assumed volume for each oxide, which the added thickness mostly repeats.", "note": "This is one small glass. Its step scatters from glass to glass by 0.6 to 1.2 V, depending on the layer, so only the mean of many is a prediction. A state's shares are as our DFT code divides it among the atoms, and another division would give other shares.", "caution": "Some of these results are doubtful; see the notes after them.", "zero_of_the_shifts": "The blank only adds HfO₂ to HfO₂, which should shift nothing, yet its vacuum step lies 0.41 ± 0.05 V from that of the stack with no layer, for an unknown cause. So the zero of these shifts is unsure by about that much, and those from the blank were mostly more negative than the measured ones.", "threshold_shift_of_all_cells_V": {"mean": -0.648, "standard_error": 0.07, "cells": 127, "mean_from_the_stack_with_no_layer": -0.243}, "r2SCAN": {"vacuum_step_hafnia_less_silica_eV": -0.84, "slab_gap_eV": 3.971, "highest_filled_state_shares": {"O": 0.94, "Si": 0.0, "Hf": 0.0, "Dy": 0.06}, "lowest_empty_state_shares": {"O": 0.4, "Si": 0.0, "Hf": 0.6, "Dy": 0.0}, "threshold_shift_V": -0.629, "largest_force_left_eV_per_angstrom": 0.855, "dopants": {"Dy": {"effective_coordination_number": 5.21, "oxygen_bond_angstrom": 2.258, "share_of_its_oxygens_on_Si": 0.32, "share_of_its_oxygens_on_Hf": 0.47}}, "Si_O_Si_bridges": 43, "oxygens_on_one_Si": 10, "O_O_bonds": 0}, "structure_from_the_learned_potentials": {"cell_angstrom": [10.5, 10.5, 31.0], "elements": "O O Si O O O O O O O Si O O O Si Si O O Si Si O O Si Si O O Si O Si Si O Si Si Si Si Si O Si Si O Si O Si O O O O O Si O O O O O O Si O O O O O O O Si O O Si O O O O O O Hf Hf Hf O O O Hf O O O O O Hf O O O Hf Hf Hf O O O Hf O O O O O Hf O O O O O O O Hf O O O O Hf O Hf O O Hf Hf O O O Hf O O O O O Hf O Hf Hf Hf Hf O Hf O O O Hf O Hf Dy O Dy Dy Dy Dy O Dy O O Dy Dy O Dy O O O O O O O O Dy Dy O O Dy O O O", "tags": "101000101101001011110110100000111000111111111010111100001000001000010111221122212111221111121222212112122121221211111212211122222221111211122221111111111111111111111111111111", "positions_angstrom": [[8.538, 8.942, 10.198], [10.096, 2.97, 6.286], [1.3, 9.558, 11.408], [10.276, 7.886, 8.41], [8.275, 9.634, 7.766], [0.673, 5.413, 7.528], [8.259, 4.774, 10.614], [6.567, 9.819, 5.621], [1.185, 6.335, 9.97], [1.487, 0.444, 12.21], [7.968, 6.648, 6.635], [6.41, 6.298, 13.561], [10.433, 0.871, 7.831], [6.603, 4.826, 8.627], [6.565, 7.224, 12.269], [10.237, 1.318, 6.276], [3.653, 1.259, 13.769], [1.186, 0.61, 18.002], [1.572, 2.142, 17.64], [2.274, 5.537, 10.855], [8.426, 7.992, 5.78], [3.515, 2.093, 11.374], [8.149, 1.636, 12.287], [3.906, 7.888, 8.185], [3.611, 6.394, 11.127], [9.047, 0.356, 5.652], [1.273, 0.52, 8.662], [5.052, 3.951, 6.806], [8.095, 9.594, 6.153], [8.754, 8.41, 8.718], [5.723, 4.091, 11.104], [3.946, 7.971, 11.167], [3.127, 2.676, 9.876], [2.573, 0.771, 6.122], [4.541, 2.48, 7.257], [5.128, 10.182, 6.286], [2.634, 8.72, 11.746], [0.661, 4.035, 12.744], [8.908, 9.09, 11.756], [9.616, 0.972, 15.942], [6.693, 5.036, 10.259], [5.158, 8.164, 12.25], [2.575, 1.532, 12.632], [2.719, 4.214, 10.047], [4.108, 4.554, 14.233], [2.347, 10.496, 7.558], [8.861, 2.34, 13.542], [4.578, 6.407, 8.036], [9.226, 3.542, 10.284], [10.461, 3.677, 11.336], [6.522, 6.584, 10.781], [8.499, 2.156, 10.765], [7.896, 7.128, 8.204], [5.435, 1.147, 6.968], [3.135, 2.264, 6.46], [9.962, 4.317, 7.249], [8.651, 0.049, 12.392], [4.354, 2.448, 8.863], [2.32, 7.533, 7.947], [6.473, 6.124, 6.278], [8.878, 5.3, 6.525], [1.109, 0.936, 5.441], [4.192, 8.501, 9.665], [0.96, 6.769, 8.422], [9.624, 3.639, 8.695], [4.681, 8.892, 7.172], [5.628, 5.337, 7.429], [1.818, 1.87, 9.378], [3.78, 10.468, 5.362], [10.492, 8.768, 11.923], [0.169, 4.351, 14.234], [1.109, 9.914, 9.832], [5.769, 5.676, 23.627], [7.024, 2.174, 25.208], [8.534, 3.919, 20.458], [5.897, 2.149, 21.534], [8.492, 5.678, 23.814], [5.77, 2.175, 23.626], [5.732, 0.426, 25.583], [4.282, 5.744, 17.728], [5.73, 7.431, 25.583], [9.518, 9.302, 19.956], [1.9, 8.918, 19.843], [4.486, 3.831, 18.22], [0.477, 3.927, 25.575], [9.608, 7.427, 24.101], [3.85, 7.603, 18.255], [7.221, 0.146, 18.479], [4.547, 2.054, 20.066], [3.319, 7.49, 20.262], [8.474, 0.578, 19.962], [7.026, 9.173, 25.208], [7.129, 7.661, 21.265], [3.244, 2.178, 23.822], [5.772, 9.172, 23.625], [9.606, 3.927, 24.1], [0.478, 0.426, 25.576], [4.637, 7.433, 21.97], [8.494, 9.176, 23.814], [4.616, 3.923, 21.897], [4.672, 9.197, 19.998], [4.356, 7.43, 24.113], [1.878, 3.816, 21.483], [8.173, 7.425, 25.631], [2.918, 3.927, 25.635], [4.687, 5.733, 19.977], [5.73, 3.929, 25.583], [1.893, 7.332, 21.759], [8.171, 3.927, 25.627], [1.769, 9.176, 25.208], [9.866, 3.959, 22.003], [0.476, 7.427, 25.576], [7.917, 8.089, 12.527], [9.777, 2.22, 19.975], [6.092, 5.778, 21.464], [7.131, 0.36, 21.402], [0.647, 2.12, 21.512], [0.52, 5.671, 23.619], [9.119, 5.095, 16.692], [1.77, 5.674, 25.207], [7.025, 5.677, 25.208], [9.872, 7.357, 21.75], [7.057, 2.156, 16.077], [7.282, 7.714, 18.419], [9.607, 0.428, 24.102], [3.242, 9.179, 23.822], [2.917, 0.427, 25.638], [3.242, 5.678, 23.821], [0.516, 2.175, 23.62], [8.173, 0.425, 25.63], [4.358, 0.428, 24.114], [9.833, 0.442, 21.972], [8.699, 7.312, 19.779], [0.593, 9.169, 21.4], [5.86, 9.243, 21.59], [4.358, 3.929, 24.111], [1.778, 0.519, 21.34], [3.498, 3.876, 20.131], [9.882, 7.439, 17.933], [0.519, 9.172, 23.62], [8.49, 2.176, 23.814], [1.771, 2.176, 25.207], [2.916, 7.427, 25.636], [0.816, 5.65, 21.456], [9.204, 3.146, 15.65], [0.6, 3.341, 17.08], [8.009, 6.936, 16.524], [2.332, 3.879, 15.226], [5.598, 8.987, 17.809], [5.163, 3.139, 12.893], [1.63, 9.28, 15.679], [0.518, 5.573, 17.819], [7.217, 2.461, 19.804], [6.597, 1.549, 12.718], [3.341, 10.441, 15.678], [3.062, 0.335, 19.545], [2.656, 2.078, 16.397], [7.853, 0.372, 14.979], [2.149, 2.596, 19.124], [1.718, 2.818, 13.123], [7.484, 5.544, 19.95], [2.19, 5.682, 19.643], [7.127, 3.943, 21.886], [5.715, 6.231, 16.473], [1.651, 5.27, 12.319], [4.414, 0.363, 17.662], [5.901, 2.015, 17.944], [10.429, 9.594, 16.838], [8.432, 8.935, 15.778], [2.622, 5.579, 16.596], [4.649, 6.8, 14.669], [9.995, 5.458, 19.843], [4.921, 8.853, 15.611], [4.695, 0.444, 22.086]]}, "structure_after_r2SCAN": {"cell_angstrom": [10.5, 10.5, 31.0], "elements": "O O Si O O O O O O O Si O O O Si Si O O Si Si O O Si Si O O Si O Si Si O Si Si Si Si Si O Si Si O Si O Si O O O O O Si O O O O O O Si O O O O O O O Si O O Si O O O O O O Hf Hf Hf O O O Hf O O O O O Hf O O O Hf Hf Hf O O O Hf O O O O O Hf O O O O O O O Hf O O O O Hf O Hf O O Hf Hf O O O Hf O O O O O Hf O Hf Hf Hf Hf O Hf O O O Hf O Hf Dy O Dy Dy Dy Dy O Dy O O Dy Dy O Dy O O O O O O O O Dy Dy O O Dy O O O", "tags": "101000101101001011110110100000111000111111111010111100001000001000010111221122212111221111121222212112122121221211111212211122222221111211122221111111111111111111111111111111", "positions_angstrom": [[8.538, 8.982, 10.17], [10.096, 2.97, 6.286], [1.261, 9.565, 11.445], [10.276, 7.886, 8.41], [8.275, 9.634, 7.766], [0.673, 5.413, 7.528], [8.242, 4.78, 10.584], [6.567, 9.819, 5.621], [1.229, 6.348, 9.955], [1.553, 0.372, 12.361], [7.968, 6.648, 6.635], [6.227, 6.364, 13.483], [10.433, 0.871, 7.831], [6.603, 4.826, 8.627], [6.515, 7.28, 12.194], [10.237, 1.318, 6.276], [3.542, 1.413, 13.859], [-0.194, 0.538, 17.723], [0.57, 1.902, 17.291], [2.248, 5.524, 10.88], [8.426, 7.992, 5.78], [3.565, 1.96, 11.323], [7.819, 1.545, 11.999], [3.906, 7.888, 8.185], [3.568, 6.404, 11.266], [9.047, 0.356, 5.652], [1.273, 0.52, 8.662], [5.052, 3.951, 6.806], [8.095, 9.594, 6.153], [8.754, 8.41, 8.718], [5.751, 4.039, 11.206], [3.9, 7.994, 11.138], [3.146, 2.647, 9.898], [2.573, 0.771, 6.122], [4.541, 2.48, 7.257], [5.128, 10.182, 6.286], [2.582, 8.686, 11.74], [0.548, 4.001, 12.606], [8.889, 9.154, 11.732], [8.804, 0.937, 15.39], [6.653, 4.985, 10.294], [5.143, 8.238, 12.137], [2.604, 1.586, 12.576], [2.744, 4.19, 10.132], [3.856, 4.443, 14.03], [2.347, 10.496, 7.558], [8.141, 2.757, 13.031], [4.578, 6.407, 8.036], [9.105, 3.47, 10.22], [10.382, 3.544, 11.224], [6.471, 6.567, 10.747], [8.283, 2.084, 10.497], [7.896, 7.128, 8.204], [5.435, 1.147, 6.968], [3.135, 2.264, 6.46], [9.962, 4.317, 7.249], [8.746, 0.167, 12.25], [4.354, 2.448, 8.863], [2.32, 7.533, 7.947], [6.473, 6.124, 6.278], [8.878, 5.3, 6.525], [1.109, 0.936, 5.441], [4.155, 8.506, 9.651], [0.96, 6.769, 8.422], [9.624, 3.639, 8.695], [4.681, 8.892, 7.172], [5.628, 5.337, 7.429], [1.831, 1.883, 9.345], [3.78, 10.468, 5.362], [10.456, 8.762, 11.938], [-0.05, 4.163, 14.069], [1.097, 9.965, 9.877], [5.092, 5.631, 22.799], [6.347, 2.129, 24.38], [7.882, 3.902, 19.637], [5.292, 2.117, 20.694], [7.816, 5.633, 22.986], [5.093, 2.129, 22.798], [5.055, 0.38, 24.755], [3.567, 5.734, 17.081], [5.054, 7.386, 24.755], [8.754, 9.242, 19.189], [1.306, 8.951, 19.161], [3.466, 3.705, 17.246], [-0.2, 3.881, 24.747], [8.932, 7.381, 23.273], [3.086, 7.582, 17.527], [6.638, 0.213, 17.34], [3.954, 2.133, 19.224], [2.625, 7.445, 19.533], [7.876, 0.572, 18.919], [6.35, 9.128, 24.38], [6.492, 7.548, 20.582], [2.568, 2.132, 22.994], [5.096, 9.126, 22.797], [8.93, 3.881, 23.272], [-0.199, 0.38, 24.748], [3.98, 7.355, 21.157], [7.817, 9.13, 22.986], [3.942, 3.864, 21.098], [4.096, 9.069, 19.239], [3.68, 7.384, 23.285], [1.219, 3.813, 20.789], [7.497, 7.379, 24.803], [2.242, 3.881, 24.807], [4.015, 5.59, 19.169], [5.054, 3.883, 24.755], [1.23, 7.252, 20.993], [7.495, 3.881, 24.799], [1.092, 9.13, 24.38], [9.198, 3.919, 21.191], [-0.2, 7.381, 24.748], [7.853, 8.147, 12.451], [9.06, 2.241, 19.226], [5.414, 5.704, 20.665], [6.46, 0.295, 20.33], [0.001, 2.062, 20.688], [-0.157, 5.625, 22.791], [8.439, 5.033, 16.045], [1.094, 5.629, 24.379], [6.349, 5.631, 24.38], [9.212, 7.324, 20.976], [6.216, 2.388, 15.254], [6.63, 7.75, 17.768], [8.931, 0.382, 23.274], [2.565, 9.134, 22.994], [2.241, 0.382, 24.81], [2.566, 5.633, 22.993], [-0.16, 2.129, 22.792], [7.497, 0.38, 24.802], [3.681, 0.382, 23.286], [9.159, 0.416, 21.136], [8.059, 7.254, 19.035], [-0.114, 9.186, 20.616], [5.323, 9.155, 20.782], [3.682, 3.884, 23.283], [1.126, 0.442, 20.766], [2.73, 3.825, 19.417], [9.209, 7.381, 17.239], [-0.158, 9.126, 22.792], [7.813, 2.13, 22.986], [1.094, 2.131, 24.379], [2.24, 7.381, 24.808], [0.126, 5.607, 20.679], [8.722, 3.098, 15.107], [-0.13, 3.277, 16.782], [7.291, 6.826, 15.822], [2.146, 3.559, 15.125], [4.91, 8.848, 17.08], [5.388, 3.032, 13.199], [0.886, 9.087, 15.247], [-0.125, 5.553, 17.008], [6.557, 2.446, 18.894], [6.334, 1.026, 12.452], [2.601, 10.23, 15.188], [2.635, 0.287, 19.154], [1.612, 1.621, 16.063], [6.955, 0.265, 14.705], [1.38, 2.304, 18.724], [1.662, 2.841, 12.913], [6.79, 5.514, 19.16], [1.531, 5.608, 18.876], [6.464, 3.86, 21.064], [5.069, 6.295, 15.971], [1.48, 5.304, 12.266], [3.757, 0.272, 17.063], [5.145, 1.978, 17.176], [9.632, 9.45, 16.259], [7.722, 8.833, 15.214], [1.968, 5.563, 15.896], [4.134, 6.656, 14.056], [9.334, 5.414, 19.059], [4.229, 8.744, 14.966], [4.02, 0.404, 21.175]]}, "notes_on_the_results": {"known_limit": "Where our DFT code holds a lanthanide's 4f shell in the core, it uses pslibrary's PAW files with an added f projector. That projector was set by agreement with VASP, so a repeat in VASP isn't wholly independent. "}, "run_times": ["melt and quench of 2 cells with the learned potential PET-MAD, 64 runs (174 atoms): 2,479 to 5,408 s each on 4 vCPUs (AMD EPYC, Intel Xeon).", "r²SCAN relaxation in our DFT code, 127 runs (174 atoms): 151 to 1,354 s each on 16 vCPUs (AMD EPYC, Intel Xeon).", "HSE06 single point in our DFT code, 4 runs (174 atoms): 646 to 1,273 s each on 16 vCPUs (AMD EPYC, Intel Xeon)."]}